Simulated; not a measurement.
{"formula": "Ag2CdSiTe4", "space_group": "I-42m", "property": "surface energy and band edges", "of": {"face": "(0 0 1)", "termination": "half a plane of Ag, with 2 Te at 1.62 Å beneath it as cut"}, "method": {"name": "r²SCAN+rVV10 on a slab, with HSE06 for the band edges that are marked so", "program": "dft", "known_error": "In our tests on ten faces, ionisation energies were on average 0.4 eV off in HSE06 and 0.8 in r²SCAN, and up to 1.1 and 1.7 too low (MgO), and seven faces' affinities 0.3 and 0.4 eV off on average, and up to 0.9 and 1.2; the surface energy is untested."}, "notes": ["The cut leaves half of one plane on each side, and a face that ends in a whole plane can have very different values.", "The cut breaks 10.2 Ag–Te (2.75 Å) bonds per nm², for the two new faces together.", "The slab is bare and stoichiometric. A learned potential (PET-OMat) chose its cut and starting positions, from which r²SCAN+rVV10 relaxed it, with its middle held. A reconstruction may have been missed.", "The remaining notes are on the crystal's structure and ground state.", "r²SCAN+rVV10 puts Cu's and Ag's filled d levels too high, so such a compound's gap is typically 0.6 to 1.1 eV too narrow, and can close.", "With spin–orbit coupling a gap in r²SCAN+rVV10 is usually too narrow, so it needn't be nearer the real one than the gap without."], "caution": "Some of these results are doubtful; see the notes after them.", "values": {"surface_energy_J_per_m2": 0.34, "ionisation_energy_eV": 4.81, "electron_affinity_eV": 4.15, "ionisation_energy_hse06_eV": 5.03, "electron_affinity_hse06_eV": 3.92, "gap_at_face_eV": 0.66, "tensile_surface_stress_averaged_over_directions_N_per_m": 0.2, "outer_atoms_move_out_from_slab_middle_A": {"Ag": -1.32}}, "structure": {"cell": {"a": 6.269, "c": 12.613}, "sites": [["Ag", "4d", 0, 0.5, 0.25], ["Cd", "2a", 0, 0, 0], ["Si", "2b", 0, 0, 0.5], ["Te", "8i", 0.2276, 0.2276, 0.3785]], "relaxed_in": "r²SCAN+rVV10", "starting_structure": "a calculated one, made by putting other elements into a structure from the Materials Project or the Crystallography Open Database and relaxing it with the learned potential PET-OMat", "slab": {"atoms": 24, "thickness_A": 18.9, "surface_cell": {"a": 6.27, "b": 6.27, "gamma": 90.0}}}, "ground_state": {"method": "r²SCAN+rVV10", "program": "dft", "energy_above_hull_meV_per_atom": 13, "magnetic_order": "none"}, "notes_on_the_results": {"notes": ["Relaxing moves Ag atoms by up to 1.3 Å, so the values are of a face that has rearranged, and may no longer end as it was cut.", "The values leave out spin–orbit coupling, which takes the crystal's gap from 0.66 to 0.47 eV, and can move both band edges."]}, "run_times": {"this_property": ["The learned potential PET-OMat, first guess at the structure, which DFT may not use (8 atoms): 7 s on 4 vCPUs (AMD EPYC).", "The learned potential PET-OMat, screening and relaxations of candidate slabs, 3 runs (at most 128 atoms): from 50 s (1 face) to 3.1 min (13 faces) on 16 vCPUs, summing to 5.8 min.", "r²SCAN+rVV10 relaxation in a fixed cell (16 atoms, 16 k-points, cell with vacuum, 5 steps): 62 s on 4 vCPUs (Intel Xeon 6975P-C).", "r²SCAN+rVV10 relaxation in a fixed cell, 6 runs (cell with vacuum): from 35 s (24 atoms, 16 k-points, 6 steps) to 3.2 min (64 atoms, 6 k-points, 7 steps) on 16 vCPUs (AMD EPYC), summing to 11 min.", "r²SCAN+rVV10 single point, 8 runs: from 23 s (16 atoms, 9 k-points, cell with vacuum) to 65 s (16 atoms, 80 k-points) on 4 vCPUs, summing to 5.9 min.", "r²SCAN+rVV10 single point, 16 runs: from 15 s (24 atoms, 25 k-points, cell with vacuum) to 6.0 min (80 atoms, 28 k-points, cell with vacuum) on 16 vCPUs (AMD EPYC), summing to 32 min.", "r²SCAN+rVV10 single point with band energies, 3 runs (cell with vacuum): from 37 s (24 atoms, 25 k-points, bands at 16 k-points) to 6.9 min (64 atoms, 12 k-points, bands at 17 k-points) on 16 vCPUs (AMD EPYC), summing to 9.3 min.", "r²SCAN+rVV10 single point with band energies (8 atoms, 75 k-points, bands at 1 k-point): 9 s on 4 vCPUs (AMD EPYC).", "HSE06 single point with band energies (8 atoms, 75 k-points, bands at 2 k-points): 43 s on 16 vCPUs (AMD EPYC).", "HSE06 single point, 3 runs: from 30 s (8 atoms, 75 k-points) to 18 min (24 atoms, 6 k-points, cell with vacuum) on 16 vCPUs (AMD EPYC), summing to 22 min.", "HSE06 single point (48 atoms, 6 k-points, cell with vacuum): 39 min on 32 vCPUs (AMD EPYC).", "Together these used 43 vCPU-hours.", "These runs were for 5 cuts of its faces together."]}}